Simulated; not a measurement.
{"material": "amorphous SiO₂/largely crystalline HfO₂ with an oxide layer of 75% Ra and 25% Dy", "family": "dipole layers between amorphous silica and largely crystalline hafnia", "design": {"dopant": "Ra", "codopant": "Dy", "share": 25}, "added_cations_1e14_per_cm2": {"Dy": 1.81, "Ra": 5.44}, "method": "Learned potentials made this structure. NEP89 quenched the two films, and PET-MAD relaxed them, and then, with every mass set to 25 u, melted the middle of the stack at 5000 K, held it at 3200 K for 4.5 ps, cooled it to 1400 K in 9 ps and then to 100 K, and relaxed it. r²SCAN in our DFT code at 500 eV (PAW, Γ point, dipole correction) then relaxed it for up to 12 steps, towards 0.12 eV/Å. Atoms tagged 0 stayed where the potentials put them, and those tagged 2 moved as one body. The undoped stacks' and crystalline oxides' values were calculated beforehand in our DFT code, with the same PAW files. A threshold shift is the vacuum step of a blank, which is the same stack with a layer of HfO₂, less this stack's. The learned potential is poor for open 4f shells, so it melted Y in place of Dy, and only the DFT relaxation tells the two apart. There Dy is trivalent, with its 4f electrons held in the core, so their levels are left out of the gap.", "check_against_measurements": "This method missed its check: for six elements, differences between mean shifts were 0.32 V off, where 0.25 was allowed and predicting no change gives 0.44. That supports a large change's direction, and not its size. The other quantities are unchecked. Measured with Dy alone, in other stacks: about −0.25 V from a 1 nm cap, of which an unknown share reached the interface (Van Elshocht et al., Journal of Vacuum Science and Technology B 27, 209, 2009). No measured shift was compared for Ra.", "limits": "There is no silicon channel, gate metal or fixed charge, and the layer was put at the interface by hand. The potentials have no explicit long-range electrostatics. PET-MAD's energies favour large dipoles more than r²SCAN's do, so it probably exaggerates differences between layers. The slab's free faces can set its gap. The melt's height is fixed by an assumed volume for each oxide, which the added thickness mostly repeats.", "note": "This is one small glass. Its step scatters from glass to glass by 0.6 to 1.2 V, depending on the layer, so only the mean of many is a prediction. A state's shares are as our DFT code divides it among the atoms, and another division would give other shares.", "caution": "Some of these results are doubtful; see the notes after them.", "zero_of_the_shifts": "The blank only adds HfO₂ to HfO₂, which should shift nothing, yet its vacuum step lies 0.26 ± 0.05 V from that of the stack with no layer, for an unknown cause. So the zero of these shifts is unsure by about that much, and those from the blank were mostly more negative than the measured ones.", "threshold_shift_of_all_cells_V": {"mean": -1.025, "standard_error": 0.08, "cells": 124, "mean_from_the_stack_with_no_layer": -0.768}, "r2SCAN": {"vacuum_step_hafnia_less_silica_eV": -1.82, "slab_gap_eV": 3.586, "highest_filled_state_shares": {"O": 0.94, "Si": 0.02, "Hf": 0.02, "Ra": 0.01, "Dy": 0.01}, "lowest_empty_state_shares": {"O": 0.47, "Si": 0.01, "Hf": 0.05, "Ra": 0.46, "Dy": 0.0}, "threshold_shift_V": -0.085, "largest_force_left_eV_per_angstrom": 0.084, "dopants": {"Dy": {"effective_coordination_number": 4.37, "oxygen_bond_angstrom": 2.194, "share_of_its_oxygens_on_Si": 1.0, "share_of_its_oxygens_on_Hf": 0.0}, "Ra": {"effective_coordination_number": 4.87, "oxygen_bond_angstrom": 2.726, "share_of_its_oxygens_on_Si": 0.42, "share_of_its_oxygens_on_Hf": 0.73}}, "Si_O_Si_bridges": 41, "oxygens_on_one_Si": 14, "O_O_bonds": 0}, "structure_from_the_learned_potentials": {"cell_angstrom": [10.5, 10.5, 30.0], "elements": "O O O O O Si O Si O O O O Si O Si O Si O Si O O O O Si O Si Si Si O Si O O O Si O Si Si O Si Si O O Si O O Si O Si O O O O O O O Si Si O O O O Si O O O O O O Si O O Si O Hf O O O O Hf Hf O O Hf O O Hf O O Hf O Hf O O O O O Hf O Hf O O O O O O O Hf O O O Hf Hf Hf O O Hf O Hf Hf O O O Hf Hf Hf O O O O O O Hf Hf Hf O O Hf O O O O O O Hf Ra O Ra O O O Ra Ra O O Dy O Ra O O Dy Ra", "tags": "00010111010101100110000000010110111000000010110111001100010111111011110112222121121122112121222212112222122121122112121222111122211211121111121211111111111111111", "positions_angstrom": [[1.98, 3.914, 7.958], [7.871, 2.614, 8.075], [5.545, 5.747, 6.58], [5.413, 7.934, 10.404], [4.013, 0.08, 5.999], [7.799, 9.997, 11.224], [3.619, 6.136, 9.581], [0.957, 10.244, 14.899], [9.98, 6.447, 5.198], [8.312, 2.208, 13.549], [4.756, 4.007, 8.347], [9.81, 8.374, 13.13], [0.583, 4.335, 8.687], [9.629, 5.764, 11.982], [3.824, 7.49, 10.445], [0.914, 9.46, 8.937], [7.845, 2.907, 6.46], [7.491, 8.662, 12.189], [2.323, 10.147, 9.416], [8.814, 4.104, 5.939], [8.344, 1.584, 5.625], [6.611, 7.559, 8.257], [1.002, 4.284, 5.544], [5.262, 9.753, 6.616], [1.362, 9.98, 6.423], [8.335, 0.04, 6.147], [10.143, 5.045, 6.038], [8.794, 1.144, 14.738], [5.351, 8.254, 5.992], [5.679, 4.587, 12.301], [10.409, 1.032, 14.627], [2.798, 0.661, 8.251], [1.666, 5.441, 12.53], [7.433, 2.161, 12.143], [6.87, 0.684, 11.832], [9.176, 7.733, 5.836], [5.084, 4.227, 6.778], [10.095, 8.07, 7.133], [2.203, 3.553, 6.37], [0.196, 9.522, 7.488], [6.27, 3.27, 6.21], [4.989, 9.603, 8.202], [8.33, 8.704, 13.647], [9.394, 0.018, 7.402], [8.309, 2.624, 10.846], [4.249, 4.602, 9.761], [2.123, 1.965, 6.064], [3.116, 6.066, 13.034], [7.875, 7.651, 14.757], [5.627, 4.973, 10.694], [6.756, 10.362, 6.487], [8.835, 9.25, 5.218], [3.548, 7.249, 12.026], [9.329, 10.396, 11.247], [10.26, 2.956, 8.86], [2.582, 0.539, 6.652], [6.294, 7.138, 6.709], [3.14, 8.804, 9.835], [7.734, 7.048, 6.028], [0.194, 8.891, 15.402], [8.351, 4.826, 9.549], [0.583, 5.971, 11.331], [7.256, 9.609, 9.74], [0.953, 7.43, 10.909], [3.415, 3.617, 10.65], [10.331, 5.324, 7.64], [1.754, 10.158, 13.536], [0.858, 4.89, 10.16], [8.652, 3.267, 9.347], [8.094, 10.217, 14.316], [3.7, 4.014, 5.961], [6.021, 8.773, 9.148], [10.058, 2.663, 18.739], [1.826, 7.446, 23.275], [5.324, 0.763, 24.802], [0.076, 1.077, 22.976], [5.323, 3.57, 24.74], [3.539, 7.913, 19.106], [8.827, 2.196, 23.27], [5.57, 1.252, 19.144], [0.66, 5.183, 19.91], [1.824, 0.764, 24.797], [3.583, 3.535, 20.635], [5.11, 10.186, 20.356], [5.328, 8.824, 24.748], [5.327, 7.447, 23.279], [6.773, 7.798, 18.984], [7.449, 0.047, 19.462], [3.577, 10.112, 24.374], [1.974, 10.248, 20.678], [0.078, 10.114, 24.372], [4.958, 6.328, 17.257], [3.576, 1.078, 22.982], [8.826, 6.011, 24.8], [5.321, 6.01, 24.802], [7.08, 8.855, 22.797], [3.209, 5.918, 16.366], [0.076, 6.33, 22.98], [8.845, 1.022, 18.326], [5.332, 7.653, 21.141], [1.824, 6.01, 24.795], [3.576, 6.33, 22.98], [1.822, 3.571, 24.735], [7.075, 6.331, 22.987], [1.822, 2.707, 21.047], [3.569, 3.6, 22.785], [0.073, 4.86, 24.364], [7.182, 2.507, 18.855], [0.076, 8.851, 22.794], [8.767, 4.778, 20.709], [10.424, 3.483, 20.584], [3.572, 4.86, 24.366], [5.325, 2.196, 23.273], [8.806, 2.239, 21.172], [3.943, 2.504, 18.967], [7.077, 10.113, 24.378], [5.374, 2.532, 21.106], [1.825, 2.195, 23.266], [6.967, 8.964, 20.632], [1.829, 8.822, 24.744], [8.825, 3.572, 24.738], [0.071, 3.601, 22.781], [0.463, 9.168, 17.418], [5.141, 6.549, 19.294], [0.269, 9.155, 20.692], [3.601, 4.088, 15.845], [7.074, 3.604, 22.787], [7.076, 1.081, 22.988], [8.828, 8.823, 24.752], [0.204, 7.897, 19.091], [5.46, 0.886, 17.253], [7.074, 4.861, 24.371], [7.245, 3.528, 20.681], [3.483, 9.06, 20.752], [8.815, 8.244, 21.025], [8.831, 0.764, 24.799], [1.847, 6.574, 19.123], [1.79, 7.677, 21.114], [6.261, 4.968, 19.654], [10.434, 10.483, 19.126], [2.803, 6.613, 14.504], [3.585, 8.854, 22.792], [8.392, 1.648, 16.229], [8.827, 7.45, 23.28], [6.512, 9.032, 16.559], [9.006, 9.706, 17.256], [8.796, 6.094, 18.681], [6.898, 5.478, 12.811], [1.611, 0.092, 16.383], [4.266, 4.901, 13.06], [1.915, 2.541, 17.284], [10.27, 6.384, 14.637], [6.078, 3.017, 12.492], [1.727, 7.519, 17.158], [7.693, 6.262, 10.972], [2.011, 0.413, 10.771], [1.641, 2.558, 11.975], [3.504, 5.391, 19.949], [1.913, 5.133, 17.637], [0.66, 9.37, 11.735], [6.004, 3.277, 16.149]]}, "structure_after_r2SCAN": {"cell_angstrom": [10.5, 10.5, 30.0], "elements": "O O O O O Si O Si O O O O Si O Si O Si O Si O O O O Si O Si Si Si O Si O O O Si O Si Si O Si Si O O Si O O Si O Si O O O O O O O Si Si O O O O Si O O O O O O Si O O Si O Hf O O O O Hf Hf O O Hf O O Hf O O Hf O Hf O O O O O Hf O Hf O O O O O O O Hf O O O Hf Hf Hf O O Hf O Hf Hf O O O Hf Hf Hf O O O O O O Hf Hf Hf O O Hf O O O O O O Hf Ra O Ra O O O Ra Ra O O Dy O Ra O O Dy Ra", "tags": "00010111010101100110000000010110111000000010110111001100010111111011110112222121121122112121222212112222122121122112121222111122211211121111121211111111111111111", "positions_angstrom": [[1.98, 3.914, 7.958], [7.871, 2.614, 8.075], [5.545, 5.747, 6.58], [5.386, 7.978, 10.403], [4.013, 0.08, 5.999], [7.749, 9.962, 11.199], [3.633, 6.184, 9.564], [0.762, 10.079, 14.987], [9.98, 6.447, 5.198], [8.186, 2.086, 13.555], [4.756, 4.007, 8.347], [9.729, 8.349, 13.087], [0.583, 4.335, 8.687], [9.681, 5.77, 11.911], [3.801, 7.53, 10.461], [0.914, 9.46, 8.937], [7.845, 2.907, 6.46], [7.427, 8.608, 12.121], [2.288, 10.204, 9.46], [8.814, 4.104, 5.939], [8.344, 1.584, 5.625], [6.611, 7.559, 8.257], [1.002, 4.284, 5.544], [5.262, 9.753, 6.616], [1.362, 9.98, 6.423], [8.335, 0.04, 6.147], [10.143, 5.045, 6.038], [8.57, 1.003, 14.754], [5.351, 8.254, 5.992], [5.708, 4.583, 12.266], [10.195, 0.871, 14.832], [2.798, 0.661, 8.251], [1.715, 5.366, 12.541], [7.364, 2.11, 12.115], [6.783, 0.637, 11.792], [9.176, 7.733, 5.836], [5.084, 4.227, 6.778], [10.095, 8.07, 7.133], [2.203, 3.553, 6.37], [0.196, 9.522, 7.488], [6.27, 3.27, 6.21], [4.989, 9.603, 8.202], [8.236, 8.608, 13.599], [9.394, 0.018, 7.402], [8.228, 2.597, 10.828], [4.268, 4.654, 9.747], [2.123, 1.965, 6.064], [3.129, 6.062, 13.052], [7.744, 7.508, 14.641], [5.647, 5.02, 10.674], [6.756, 10.362, 6.487], [8.835, 9.25, 5.218], [3.593, 7.237, 12.045], [9.272, 10.363, 11.243], [10.26, 2.956, 8.86], [2.582, 0.539, 6.652], [6.294, 7.138, 6.709], [3.124, 8.871, 9.898], [7.734, 7.048, 6.028], [0.012, 8.688, 15.369], [8.37, 4.804, 9.531], [0.67, 5.95, 11.334], [7.255, 9.614, 9.692], [1.061, 7.447, 11.036], [3.464, 3.657, 10.638], [10.331, 5.324, 7.64], [1.646, 10.147, 13.67], [0.919, 4.973, 10.095], [8.665, 3.242, 9.354], [7.903, 10.087, 14.288], [3.7, 4.014, 5.961], [6.013, 8.77, 9.144], [9.679, 2.403, 18.687], [1.473, 7.224, 23.226], [4.971, 0.541, 24.754], [-0.277, 0.854, 22.927], [4.97, 3.348, 24.692], [3.18, 7.64, 18.986], [8.474, 1.974, 23.221], [5.229, 0.958, 19.111], [0.257, 4.9, 19.755], [1.471, 0.541, 24.749], [3.249, 3.296, 20.566], [4.756, 9.914, 20.341], [4.975, 8.601, 24.7], [4.974, 7.225, 23.23], [6.36, 7.587, 18.901], [7.122, -0.206, 19.452], [3.224, 9.89, 24.325], [1.652, 9.963, 20.661], [-0.275, 9.892, 24.323], [4.708, 5.961, 17.15], [3.223, 0.855, 22.934], [8.474, 5.788, 24.751], [4.968, 5.787, 24.753], [6.727, 8.633, 22.748], [2.924, 5.634, 16.318], [-0.277, 6.107, 22.932], [8.48, 0.772, 18.269], [4.975, 7.393, 21.088], [1.472, 5.788, 24.747], [3.223, 6.108, 22.931], [1.469, 3.348, 24.686], [6.722, 6.109, 22.938], [1.472, 2.494, 20.984], [3.216, 3.378, 22.736], [-0.28, 4.637, 24.316], [6.828, 2.231, 18.814], [-0.277, 8.628, 22.745], [8.428, 4.5, 20.698], [10.051, 3.217, 20.518], [3.219, 4.638, 24.318], [4.972, 1.973, 23.224], [8.448, 1.976, 21.129], [3.67, 2.283, 18.897], [6.724, 9.891, 24.33], [5.024, 2.298, 21.083], [1.472, 1.973, 23.218], [6.606, 8.7, 20.551], [1.476, 8.599, 24.695], [8.472, 3.349, 24.69], [-0.282, 3.379, 22.733], [0.108, 8.881, 17.378], [4.8, 6.269, 19.205], [-0.071, 8.916, 20.636], [3.07, 3.863, 15.537], [6.721, 3.382, 22.738], [6.723, 0.859, 22.94], [8.475, 8.6, 24.703], [-0.035, 7.674, 19.063], [5.141, 0.54, 17.249], [6.721, 4.638, 24.322], [6.894, 3.288, 20.617], [3.145, 8.748, 20.684], [8.46, 7.952, 20.962], [8.478, 0.542, 24.751], [1.542, 6.238, 19.12], [1.46, 7.404, 21.093], [5.974, 4.728, 19.54], [10.074, 10.232, 19.097], [2.828, 6.632, 14.515], [3.232, 8.631, 22.744], [8.032, 1.501, 16.207], [8.474, 7.227, 23.231], [6.105, 8.712, 16.345], [8.703, 9.48, 17.177], [8.461, 5.967, 18.695], [6.991, 5.381, 12.754], [1.395, -0.214, 16.516], [4.321, 4.917, 13.072], [1.546, 2.293, 17.302], [10.099, 6.196, 14.521], [5.994, 2.977, 12.44], [1.154, 6.892, 17.064], [7.766, 6.237, 10.955], [1.97, 0.478, 10.81], [2.52, 2.4, 12.485], [3.253, 5.223, 20.188], [2.191, 4.746, 17.929], [0.618, 9.405, 11.775], [5.607, 3.055, 16.339]]}, "notes_on_the_results": {"known_limit": "Where our DFT code holds a lanthanide's 4f shell in the core, it uses pslibrary's PAW files with an added f projector. That projector was set by agreement with VASP, so a repeat in VASP isn't wholly independent. "}, "run_times": ["melt and quench of 2 cells with the learned potential PET-MAD, 64 runs (161 atoms): 2,037 to 5,938 s each on 4 vCPUs (AMD EPYC, Intel Xeon).", "r²SCAN relaxation in our DFT code, 127 runs (161 atoms): 320 to 2,757 s each on 16 vCPUs (AMD EPYC, Intel Xeon).", "HSE06 single point in our DFT code, 4 runs (161 atoms): 553 to 1,303 s each on 16 vCPUs (AMD EPYC, Intel Xeon)."]}